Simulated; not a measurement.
{"formula": "CaCuIn2", "space_group": "Cmcm", "property": "vacancy", "of": {"defect": "In vacancy", "charge": 0}, "method": {"name": "r²SCAN supercell, relaxed in a fixed cell", "program": "dft", "known_error": "In 25 pure metals the vacancy's energy was 0.3 eV from the measured one on average and up to 1.1 eV off; no alloy or metallic compound was checked, and of magnetic compounds only two oxides, whose O vacancies were 0.3 and 0.9 eV too high."}, "notes": ["It is in a supercell of 48 atoms that repeats every 10.7 Å.", "In the compound the chemical potential of In is at most its element's, and wherever it is lower, the vacancy costs less by as much."], "values": {"formation_energy_with_its_atom_put_in_its_element_eV": 1.54, "the_same_with_no_atom_moved_eV": 1.73, "element_as": "tetragonal In (space group I4/mmm)", "change_of_net_moment_muB": 0.0}, "structure": {"cell": {"a": 4.432, "b": 10.74, "c": 7.431}, "sites": [["Ca", "4c", 0, 0.067, 0.25], ["Cu", "4c", 0, 0.7846, 0.25], ["In", "8f", 0, 0.3557, 0.0516]], "relaxed_in": "r²SCAN", "starting_structure": "a measured one from the Crystallography Open Database"}, "ground_state": {"method": "r²SCAN", "program": "dft", "energy_above_hull_meV_per_atom": 39, "magnetic_order": "none"}, "notes_on_the_results": {"notes": ["Relaxing moves the nearest atoms: 3 Cu by 0.08 Å outwards on average; 2 In by between 0.17 Å inwards and 0.03 Å outwards.", "A learned potential (PET-OMat) gave DFT its first guess, and found no other low minimum by pushing the atoms around this vacancy."]}, "run_times": {"this_property": ["The learned potential PET-OMat, relaxations of a supercell with a vacancy (47 atoms, 1 defect position): 30 s on 16 vCPUs (AMD EPYC).", "r²SCAN relaxation in a fixed cell, 2 runs (16 k-points, 4 steps): 36 s (48 atoms) and 38 s (47 atoms) on 16 vCPUs (AMD EPYC).", "r²SCAN single point, 5 runs: from 11 s (8 atoms, 864 k-points) to 2.9 min (47 atoms, 144 k-points) on 16 vCPUs (AMD EPYC), summing to 5.5 min.", "r²SCAN single point (8 atoms, 96 k-points): 13 s on 4 vCPUs (Intel Xeon).", "Together these used 1.9 vCPU-hours.", "Its runs, timed or not, include those on the perfect crystal, but not any shared ones behind its element's energy."]}}